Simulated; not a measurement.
{"formula": "VFeRu3", "space_group": "P-1", "property": "electric field gradients and quadrupole couplings", "method": {"name": "r²SCAN", "program": "dft", "known_error": "In our tests on 74 crystals, none a known magnet or with a U, 83 quadrupole couplings lay typically 10% from the measured ones, but small ones can be far off, and in four salts with nearly degenerate d orbitals Fe's Mössbauer splittings were mostly 1.6 to 3 times too large."}, "notes": ["The gradients are for atoms at rest. Vzz is the tensor's principal value of largest size. A coupling is the size of eQVzz/h, for the isotope's tabulated quadrupole moment Q (Stone, IAEA, INDC(NDS)-0833, 2021). A site's number counts its element's sites in the structure's order.", "The gradients are those of the magnetic state, whose order, uneven filling of the orbitals or slight distortion can give a site a gradient or an asymmetry that the structure's symmetry forbids. Where it makes a site's atoms differ, the largest is given. An NQR line leaves out the hyperfine field of that order, which would split it.", "The remaining notes are on the crystal's structure and ground state.", "r²SCAN puts the magnetic metals Cr, Fe and Co too low in energy beside many of their compounds, so one that has been made can seem unstable, most of all where that element is among its competing phases.", "r²SCAN can give a metal moments that are too large, or that the real one lacks, and can choose the wrong order."], "caution": "Some of these results are doubtful; see the notes after them.", "values": {"sites": {"V": {"Vzz_1e21_V_per_m2": 1.91, "asymmetry": 0.23, "Vzz_axis": "towards a neighbouring Ru", "isotope": "51V", "quadrupole_coupling_size_MHz": 2.4, "highest_NQR_line_MHz": 0.512}, "Fe": {"Vzz_1e21_V_per_m2": -1.67, "asymmetry": 0.85}, "Ru1": {"Vzz_1e21_V_per_m2": -3.82, "asymmetry": 0.55, "isotope": "101Ru", "quadrupole_coupling_size_MHz": 42.5, "highest_NQR_line_MHz": 12.1}, "Ru2": {"Vzz_1e21_V_per_m2": -2.59, "asymmetry": 0.51, "isotope": "101Ru", "quadrupole_coupling_size_MHz": 28.8, "highest_NQR_line_MHz": 8.25}, "Ru3": {"Vzz_1e21_V_per_m2": 2.01, "asymmetry": 0.44, "isotope": "101Ru", "quadrupole_coupling_size_MHz": 22.4, "highest_NQR_line_MHz": 6.49}}}, "structure": {"cell": {"a": 4.631, "b": 5.003, "c": 6.863, "alpha": 108.96, "beta": 90.98, "gamma": 116.93}, "sites": [["V", "2i", 0.0464, 0.3982, 0.1616], ["Fe", "2i", 0.2496, 0.8139, 0.5565], ["Ru", "2i", 0.1589, 0.9869, 0.2406], ["Ru", "2i", 0.3561, 0.4025, 0.646], ["Ru", "2i", 0.4362, 0.1967, 0.9452]], "relaxed_in": "r²SCAN", "starting_structure": "a calculated one from the Alexandria database"}, "ground_state": {"method": "r²SCAN", "program": "dft", "energy_above_hull_meV_per_atom": 139, "magnetic_order": "antiferromagnetic"}, "notes_on_the_results": {"notes": ["By Löwdin's projections, V's d orbitals hold 3.86 electrons, and dxy + dx²−y² − (dxz + dyz)/2 − dz² is +0.04, with z along the axis of Vzz. These counts move charge from anions to cations, so they compare only between sites with like neighbours, and to about 0.03 electron. A positive imbalance makes Vzz more positive, but uneven p orbitals, which aren't counted, often outweigh it.", "At Fe, Ru1, Ru2 and Ru3, a coarser mesh of k-points may change the gradient by up to a quarter, or by 0.04 × 10²¹ V/m² where it is small.", "Where the asymmetry is near 1, Vzz's sign and axis say little."]}, "run_times": {"this_property": ["r²SCAN single point with electric field gradients, 2 runs (20 atoms, spin-polarised): 7.1 min (378 k-points) and 11 min (756 k-points) on 16 vCPUs (Intel Xeon).", "r²SCAN single point (20 atoms, 360 k-points, spin-polarised): 5.4 min on 16 vCPUs (Intel Xeon).", "Together these used 6.3 vCPU-hours."]}}